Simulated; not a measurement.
{"material": "amorphous Ti₅₃Ta₃₀Nb₁₁Si₆ oxide", "family": "optical oxide films and glasses", "design": {"base": "Ti", "second": "Nb", "second_percent": 11, "third": "Si", "third_percent": 6, "fourth": "Ta", "fourth_percent": 30}, "nominal_atomic_percent": {"Nb": 3.43, "O": 68.8, "Si": 1.87, "Ta": 9.36, "Ti": 16.54}, "method": "One cell of this glass, which learned potentials quenched from the melt and DFT then relaxed. One cell's values scatter about the glass's. Springs kept the hot anions from pairing. So fast a quench leaves more disorder than a real glass has, and the composition may really crystallise or unmix. VASP then calculated the cells in r²SCAN+rVV10 at one k-point, without spin. A cell counts as relaxed if no force is over 0.15 eV/Å. A learned potential proposes how the ions follow a strain or a field, and directions in which it slides are pinned. That can leave one cell's modulus a fifth too high. The moduli are Voigt's averages, an upper bound. Neighbours are counted within 1.32 times the cation's usual distance to its three nearest anions, and their means are over the cations. The mean bond length averages each kind of bond's median. The formation energy is from the elements' crystals and molecules, whose runs had their own cutoff and k-meshes, with no correction. The electrons' responses are plain r²SCAN's. The spectrum is of independent electrons on a finer mesh, with the empty bands raised by HSE06's shift. Tauc's line is fitted where α is 30,000 to 200,000 per cm, and no gap is given where it ends well below the cells' lowest transitions. The index is at 633 nm, from ε∞ in a finite field, with that spectrum's dispersion.", "check_against_measurements": {"summary": "Against measurements on dense films and bulk glasses of oxides and oxynitrides, this method's mean error, and its root-mean-square error in a change, were: density 1% low and 5% (45 cases); Young's modulus 18% low and 21% (29 cases); index 1% high and 3% (34 cases); dielectric constant κ 3% low and 37% (76 cases); Tauc gap 13% low and 23% (31 cases, and 1 with no value). Over amorphous materials of all sorts, they were 1% high and 2% for 50 bond lengths, and 1% high and 13% for 53 coordination numbers. No formation energy or thermal conductivity was compared.", "properties": {"density": {"bar": "met", "least_change_taken_as_resolved": "12%"}, "Young's modulus": {"bar": "missed, with an error in a change of 21% (23% among films), against a bar of 11% and 64% for predicting no change", "least_change_taken_as_resolved": "26%"}, "refractive index": {"bar": "missed, with an error in a change of 4.1% among films, against a bar of 3.5% and 19% for predicting no change", "least_change_taken_as_resolved": "7%"}, "dielectric constant κ": {"bar": "missed, with an error in a change of 37% (45% among films), against a bar of 15% and 90% for predicting no change", "least_change_taken_as_resolved": "57%"}, "Tauc gap": {"bar": "missed, with an error in a change of 23%, against a bar of 9% and 39% for predicting no change", "least_change_taken_as_resolved": "26%"}, "mean bond length": {"bar": "missed, with an error in a change of 2.7% among films, against a bar of 2% and 22% for predicting no change", "least_change_taken_as_resolved": "4%"}, "mean coordination number": {"bar": "missed, with an error in a change of 13% (15% among films), against a bar of 10% and 69% for predicting no change", "least_change_taken_as_resolved": "17%"}}}, "atoms_in_the_cell": {"Nb": 3, "O": 66, "Si": 2, "Ta": 9, "Ti": 16}, "density_g_per_cm3": 5.467, "youngs_modulus_gpa": 96.544, "mean_coordination": 5.7, "mean_bond_length_angstrom": 1.965, "formation_energy_ev_per_atom": -3.13, "static_dielectric_constant": 22.523, "refractive_index": 2.283, "tauc_gap_ev": 4.121, "bulk_modulus_gpa": 103.945, "shear_modulus_gpa": 35.884, "electronic_dielectric_constant": 4.944, "hse06_gap_between_levels_at_gamma_ev": 4.136, "failures": [], "structure_from_the_learned_potential": {"cubic_cell_side_angstrom": 10.485, "positions_angstrom": {"Nb": [[1.119, 7.94, 5.483], [3.957, 6.786, 7.354], [0.99, 5.448, 3.769]], "O": [[3.161, 0.173, 9.449], [2.483, 1.616, 0.751], [10.435, 9.32, 4.756], [3.558, 2.73, 2.688], [1.155, 7.294, 0.389], [8.596, 2.543, 5.663], [3.029, 9.23, 1.465], [2.758, 4.771, 10.373], [9.676, 3.264, 1.971], [0.965, 1.346, 8.423], [0.988, 5.822, 8.967], [9.378, 5.106, 0.132], [7.786, 10.367, 10.408], [7.184, 9.843, 2.644], [3.433, 2.724, 8.596], [7.21, 4.506, 4.649], [0.496, 1.147, 5.909], [2.097, 7.289, 7.106], [6.616, 2.038, 4.066], [9.57, 4.442, 4.148], [7.432, 4.409, 2.167], [3.016, 0.768, 6.698], [7.841, 7.42, 5.832], [7.722, 10.143, 5.218], [1.217, 10.459, 2.434], [1.557, 3.707, 4.263], [10.271, 7.526, 7.046], [5.423, 0.535, 6.244], [0.627, 3.71, 7.277], [2.185, 6.248, 4.911], [2.143, 5.181, 2.123], [1.309, 7.714, 3.208], [7.459, 7.17, 0.797], [5.397, 1.157, 8.838], [0.934, 9.51, 10.041], [2.225, 1.222, 4.065], [8.716, 5.272, 6.89], [10.229, 6.619, 4.798], [2.665, 9.05, 5.024], [2.959, 7.914, 9.204], [5.907, 3.028, 6.622], [4.854, 0.663, 1.117], [7.985, 6.912, 3.393], [3.847, 2.98, 5.363], [1.143, 9.464, 7.333], [8.736, 3.078, 8.872], [5.591, 8.517, 4.486], [5.003, 6.075, 0.952], [7.51, 1.81, 1.788], [7.353, 8.768, 7.933], [4.709, 4.791, 3.404], [0.73, 3.444, 10.156], [5.535, 8.793, 9.865], [10.321, 5.978, 2.144], [9.664, 9.117, 1.782], [5.1, 5.868, 6.007], [9.548, 7.787, 9.281], [4.851, 6.237, 8.823], [9.956, 1.176, 0.411], [4.871, 3.295, 0.501], [9.345, 1.189, 3.385], [4.527, 0.231, 3.596], [4.559, 8.49, 6.847], [7.303, 6.243, 8.931], [7.762, 0.897, 7.647], [3.044, 4.962, 7.323]], "Si": [[1.439, 0.55, 7.083], [2.81, 2.725, 4.126]], "Ta": [[6.843, 10.316, 8.874], [8.35, 3.006, 3.378], [9.303, 3.505, 7.181], [8.447, 7.235, 7.831], [5.392, 4.307, 5.109], [4.014, 4.594, 1.531], [8.414, 5.896, 1.696], [0.923, 5.415, 0.458], [0.946, 7.907, 8.733]], "Ti": [[4.318, 9.63, 5.369], [4.131, 1.802, 10.181], [6.085, 0.827, 2.574], [8.501, 5.917, 4.942], [3.707, 9.174, 10.229], [2.066, 4.198, 8.486], [4.452, 1.951, 7.155], [8.75, 0.121, 1.564], [0.369, 0.475, 4.193], [3.066, 0.58, 2.346], [9.554, 3.057, 0.155], [7.166, 1.209, 5.882], [6.021, 6.953, 10.102], [7.301, 8.61, 4.301], [1.177, 0.782, 10.113], [1.057, 8.657, 1.78]]}}, "structure_relaxed_by_dft": {"cubic_cell_side_angstrom": 10.476, "positions_angstrom": {"Nb": [[1.114, 7.942, 5.481], [3.95, 6.789, 7.351], [0.995, 5.457, 3.764]], "O": [[3.149, 0.174, 9.451], [2.491, 1.627, 0.749], [10.426, 9.322, 4.735], [3.545, 2.71, 2.691], [1.171, 7.3, 0.39], [8.578, 2.535, 5.622], [3.014, 9.248, 1.454], [2.776, 4.753, 10.369], [9.623, 3.315, 1.952], [0.965, 1.351, 8.43], [1.023, 5.826, 8.964], [9.374, 5.116, 0.113], [7.792, 10.36, 10.394], [7.177, 9.842, 2.634], [3.433, 2.719, 8.591], [7.195, 4.494, 4.641], [0.474, 1.162, 5.915], [2.1, 7.291, 7.104], [6.608, 2.019, 4.056], [9.561, 4.438, 4.147], [7.38, 4.41, 2.17], [3.008, 0.762, 6.692], [7.834, 7.405, 5.826], [7.755, 10.128, 5.199], [1.218, 10.467, 2.432], [1.54, 3.702, 4.255], [10.258, 7.516, 7.031], [5.424, 0.526, 6.249], [0.651, 3.708, 7.269], [2.18, 6.23, 4.934], [2.143, 5.176, 2.12], [1.323, 7.704, 3.218], [7.461, 7.162, 0.794], [5.384, 1.147, 8.828], [0.902, 9.51, 10.012], [2.222, 1.208, 4.087], [8.736, 5.25, 6.879], [10.222, 6.62, 4.791], [2.674, 9.027, 5.032], [2.952, 7.915, 9.187], [5.904, 3.021, 6.614], [4.856, 0.674, 1.114], [7.982, 6.904, 3.389], [3.836, 2.977, 5.37], [1.129, 9.458, 7.324], [8.735, 3.077, 8.849], [5.597, 8.504, 4.475], [5.007, 6.079, 0.963], [7.499, 1.812, 1.774], [7.366, 8.745, 7.937], [4.684, 4.784, 3.418], [0.729, 3.454, 10.159], [5.533, 8.795, 9.855], [10.315, 5.988, 2.138], [9.659, 9.116, 1.801], [5.12, 5.887, 6.017], [9.537, 7.735, 9.288], [4.817, 6.243, 8.839], [9.952, 1.2, 0.437], [4.9, 3.294, 0.503], [9.34, 1.211, 3.363], [4.52, 0.22, 3.591], [4.565, 8.496, 6.849], [7.28, 6.196, 8.912], [7.761, 0.899, 7.637], [3.054, 4.96, 7.303]], "Si": [[1.429, 0.556, 7.082], [2.794, 2.72, 4.135]], "Ta": [[6.831, 10.29, 8.869], [8.312, 3.015, 3.384], [9.318, 3.472, 7.153], [8.449, 7.195, 7.824], [5.371, 4.314, 5.123], [4.022, 4.591, 1.531], [8.407, 5.878, 1.691], [0.929, 5.413, 0.461], [0.946, 7.903, 8.723]], "Ti": [[4.327, 9.622, 5.362], [4.14, 1.812, 10.175], [6.074, 0.828, 2.567], [8.495, 5.901, 4.936], [3.707, 9.165, 10.219], [2.082, 4.195, 8.476], [4.441, 1.948, 7.14], [8.738, 0.135, 1.564], [0.356, 0.49, 4.189], [3.06, 0.588, 2.353], [9.532, 3.071, 0.143], [7.174, 1.189, 5.884], [6.027, 6.932, 10.081], [7.309, 8.592, 4.293], [1.172, 0.786, 10.122], [1.042, 8.653, 1.786]]}}, "run_times": ["melt and quench on the learned potential PET-MAD-S 1.6 (with VASP's single points, to correct its pressure), 6 runs (96 to 103 atoms): 3,467 to 8,192 s each on 4 vCPUs (Intel Xeon).", "r²SCAN+rVV10 relaxation in VASP, 6 runs (96 to 103 atoms): 588 to 1,933 s each on 16 vCPUs (AMD EPYC, Intel Xeon).", "r²SCAN response to a field in VASP, 4 runs (96 to 103 atoms): 1,063 to 2,549 s each on 16 vCPUs (AMD EPYC, Intel Xeon).", "r²SCAN+rVV10 force constants in VASP, 4 runs (96 to 103 atoms): 589 to 948 s each on 16 vCPUs (AMD EPYC).", "r²SCAN+rVV10 elastic constants in VASP, 6 runs (96 to 103 atoms): 927 to 1,874 s each on 16 vCPUs (AMD EPYC).", "HSE06 levels in VASP, 4 runs (96 to 103 atoms): 236 to 362 s each on 16 vCPUs (AMD EPYC).", "r²SCAN optical spectrum in VASP, 4 runs (96 to 103 atoms): 628 to 914 s each on 16 vCPUs (AMD EPYC, Intel Xeon)."]}